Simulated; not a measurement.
{"formula": "MgCoRuP2", "space_group": "I-4m2", "property": "optical response and colour of a metal", "method": {"name": "r²SCAN", "program": "dft", "known_error": "In our tests on 21 metals, its reflectance near 633 nm missed the measured one by 4 percentage points in the median, but by 19 to 28 in copper, TiN and AuAl₂, and in an earlier test by 38 in VN."}, "notes": ["The spectrum is that of independent particles, without local fields or spin–orbit coupling. The free electrons' damping isn't calculated, but taken as 0.1 eV. The transitions between bands are smeared by 0.1 eV, and their lifetimes, which would smooth peaks and dips, are left out.", "A reflectance is a flat surface's at normal incidence, and the colour is that of its mirror reflection in daylight. They and ε are means over polarisations. The film is free-standing and has that mean ε, and the sunlight is AM1.5G. The sphere is far smaller than the wavelength, and a value for a range is a mean over photon energy. The dip is the lowest clear local minimum from 390 to 750 nm, and its place is only rough.", "The lowest plasmon is taken as the first energy at which ε₁ rises through zero with an ε₂ under 2, or under 5 if that zero is sharp. The strongest peak of energy loss can lie far higher. Over 8 eV ε₁ often grazes zero, so the plasmon can be many eV wide, and another zero could have counted. Its energy hasn't been tested against measurement.", "The remaining notes are on the crystal's structure and ground state.", "r²SCAN puts the magnetic metals Cr, Fe and Co too low in energy beside many of their compounds, so one that has been made can seem unstable, most of all where that element is among its competing phases."], "values": {"unscreened_plasma_energy_of_free_electrons_eV": 3.71, "polarisation_of_plasmon_and_onset": "none, as they are those of the mean ε", "lowest_plasmon_eV": 21.35, "interband_onset_eV": null, "reflectance_percent": {"450 nm": 37, "550 nm": 54, "633 nm": 56, "650 nm": 54}, "permittivity_at_633_nm": {"ε1": 9.3, "ε2": 29}, "dip_in_reflectance": {"wavelength_nm": 420, "reflectance_percent": 35}, "interband_ε2": {"0.5 eV": 12, "0.75 eV": 22, "1 eV": 32, "1.25 eV": 23, "1.5 eV": 15, "2 eV": 29, "3 eV": 9.4, "5 eV": 11}, "colour_CIELAB": {"L*": 77, "a*": 4, "b*": 17, "C*": 17}, "sunlight_absorbed_by_an_opaque_piece_percent": 50, "daylight_through_a_10_nm_film_percent": 28, "width_of_hyperbolic_range_eV": 0.0, "absorption_of_a_small_sphere_in_water_um2_per_um3": {"400 to 700 nm": 16, "700 to 1350 nm": 5.5}, "mean_interband_ε2_from_800_to_2500_nm": 22}, "structure": {"cell": {"a": 3.863, "c": 9.194}, "sites": [["Mg", "2a", 0, 0, 0], ["Co", "2c", 0, 0.5, 0.25], ["Ru", "2d", 0, 0.5, 0.75], ["P", "4e", 0, 0, 0.3791]], "relaxed_in": "r²SCAN", "starting_structure": "a calculated one from the Alexandria database"}, "ground_state": {"method": "r²SCAN", "program": "dft", "energy_above_hull_meV_per_atom": 57, "magnetic_order": "none"}, "notes_on_the_results": {"notes": ["The mean ε₁ first rises through zero at 0.60 eV, but with an ε₂ of 21 that is too damped to count as a plasmon. The lowest zero that is sharp, or has little loss, is the plasmon at 21.35 eV.", "Up to 8 eV, the mean ε₂ of the transitions between bands has local peaks of 32 at 1.0 eV, 29 at 2.0 eV and 15 at 4.8 eV. It is already over 1 at 0.3 eV, the lowest energy that is looked at, so no onset is given. A clear window, in which it stays under 1 just above the plasmon, is looked for only where the plasmon lies under 5 eV.", "At 633 nm, by axis, ε is 15 + 34i across c and −1.7 + 17i along c. Depending on the polarisation, it reflects 58% across c and 53% along c, a contrast of 5 points.", "Between 0.5 and 5 eV, a small sphere of it in water absorbs with its most prominent peak at 2.35 eV, where its cross-section for each volume is 24 μm² per μm³ and ε is −0.80 + 7.0i for the polarisation that absorbs most. By 5 eV that cross-section has risen further, to 46. The sphere's plasmon needs ε₁ near −3.5 and a small ε₂.", "From 5.60 eV to 6.66 eV, ε₁ is negative for one polarisation and positive for another, and that is the widest of several such stretches. But to count as hyperbolic it has to be larger in size than ε₂ in both, and no such range is 0.05 eV wide. Within that stretch it comes nearest at 6.28 eV, where ε is −0.95 + 6.5i across c and 4.9 + 10i along c."]}, "run_times": {"this_property": ["r²SCAN single point with independent-particle optics (5 atoms, 864 k-points, 59 bands, k·p interpolation between the k-points): 42 s on 4 vCPUs (AMD EPYC)."]}}